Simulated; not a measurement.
{"material": "amorphous SiO₂/largely crystalline HfO₂ with an oxide layer of 50% Sr and 50% Zr, at 10.9×10¹⁴ cations/cm²", "family": "thinner and thicker dipole layers between amorphous silica and largely crystalline hafnia", "design": {"dopant": "Zr", "codopant": "Sr", "share": 50, "cations": 12}, "added_cations_1e14_per_cm2": {"Sr": 5.44, "Zr": 5.44}, "method": "Learned potentials made this structure. NEP89 quenched the two films, and PET-MAD relaxed them, and then, with every mass set to 25 u, melted the middle of the stack at 5000 K, held it at 3200 K for 4.5 ps, cooled it to 1400 K in 9 ps and then to 100 K, and relaxed it. r²SCAN at 500 eV (PAW, Γ point, dipole correction) then relaxed it for up to 12 steps, towards 0.12 eV/Å. Atoms tagged 0 stayed where the potentials put them, and those tagged 2 moved as one body. The undoped stacks' and crystalline oxides' values were calculated beforehand in the DFT code, with the same PAW files. A threshold shift is the vacuum step of a blank, which is the same stack with a layer of HfO₂, less this stack's. The blank's layer has as many cations as this one. What HSE06 adds to the blank is taken from a blank with eight. No cell was tested for whether bonds still join the silica to the hafnia.", "check_against_measurements": "At this dose the method failed its check. With La, Al and Y, mean shifts from the blank were 0.37 V off, where predicting no shift gives 0.29, though the three came out in the measured order. From the stack with no layer, which wasn't the check's zero, they were 0.20 V off. The measured values were interpolated or scaled from other doses, and the other elements and quantities are unchecked at this one. Measured with Sr alone, in other stacks: the most negative of five caps of unknown dose (Kirsch et al., Applied Physics Letters, 2008), whose shifts were 0.25 to 0.6 V in size (Sivasubramani et al., VLSI Symposium 2007). No measured shift was compared for Zr.", "limits": "There is no silicon channel, gate metal or fixed charge, and the layer was put at the interface by hand. The potentials have no explicit long-range electrostatics. PET-MAD's energies favour large dipoles more than r²SCAN's do, so it probably exaggerates differences between layers. The slab's free faces can set its gap. The melt's height is fixed by an assumed volume for each oxide, which the added thickness mostly repeats.", "note": "This is one small glass. Its step scatters from glass to glass by 0.6 to 1.2 V, depending on the layer, so only the mean of many is a prediction. A state's shares are as the DFT code divides it among the atoms, and another division would give other shares.", "zero_of_the_shifts": "The blank only adds HfO₂ to HfO₂, which should shift nothing, yet its vacuum step lies 0.41 ± 0.05 V from that of the stack with no layer, for an unknown cause. So the zero of these shifts is unsure by about that much, and those from the blank were mostly more negative than the measured ones.", "threshold_shift_of_all_cells_V": {"mean": -0.906, "standard_error": 0.074, "cells": 127, "mean_from_the_stack_with_no_layer": -0.501}, "r2SCAN": {"vacuum_step_hafnia_less_silica_eV": -1.106, "slab_gap_eV": 3.903, "highest_filled_state_shares": {"O": 0.94, "Si": 0.05, "Hf": 0.0, "Zr": 0.0, "Sr": 0.01}, "lowest_empty_state_shares": {"O": 0.34, "Si": 0.01, "Hf": 0.13, "Zr": 0.5, "Sr": 0.02}, "threshold_shift_V": -0.886, "largest_force_left_eV_per_angstrom": 0.535, "dopants": {"Sr": {"effective_coordination_number": 5.46, "oxygen_bond_angstrom": 2.548, "share_of_its_oxygens_on_Si": 0.47, "share_of_its_oxygens_on_Hf": 0.41}, "Zr": {"effective_coordination_number": 5.03, "oxygen_bond_angstrom": 2.065, "share_of_its_oxygens_on_Si": 0.56, "share_of_its_oxygens_on_Hf": 0.3}}, "Si_O_Si_bridges": 39, "oxygens_on_one_Si": 18, "O_O_bonds": 0}, "structure_from_the_learned_potentials": {"cell_angstrom": [10.5, 10.5, 31.0], "elements": "O O Si O Si Si Si O O O O Si O O O O O O O Si O Si O Si O Si Si O O Si O Si O O O O O Si O O Si O Si Si O O Si O O O O Si Si O O O Si O Si O O O O O O O O Si O Si Si O Hf O O Hf O Hf O O Hf O Hf O O O O O Hf Hf O O Hf O O O O Hf O O Hf O O O O O O O Hf Hf O O O O Hf O Hf O Hf Hf O O Hf Hf Hf O O Hf O O Hf O Hf O O O O Hf O Hf O O O O Zr O O O O Sr Sr O Zr Zr O Sr Zr O Sr Sr O Sr Zr O O O O O O O Zr O O O", "tags": "011100011011011010010101011011011011110001000101111110110001100010011101221111111222212112211211212112111122122121222221122211212222211122112121111111111111111111111111111111", "positions_angstrom": [[1.367, 3.552, 9.159], [2.663, 7.8, 13.146], [6.733, 5.118, 9.747], [5.244, 8.232, 12.828], [2.68, 0.043, 7.364], [1.785, 3.06, 7.662], [7.221, 2.867, 6.048], [3.382, 10.084, 11.94], [9.079, 10.295, 11.028], [1.906, 1.447, 7.596], [4.408, 0.084, 14.354], [5.12, 7.446, 16.193], [5.672, 4.278, 8.751], [10.436, 7.914, 14.93], [1.086, 7.507, 17.349], [3.459, 10.0, 8.71], [9.906, 2.901, 10.586], [0.466, 3.497, 6.737], [2.461, 7.602, 8.689], [2.973, 0.243, 15.035], [6.526, 1.433, 5.646], [0.563, 6.836, 15.98], [8.234, 2.994, 7.4], [7.54, 0.072, 10.536], [9.153, 5.465, 6.67], [2.982, 6.537, 14.152], [8.371, 2.801, 11.112], [6.089, 9.77, 6.88], [7.567, 1.668, 10.281], [1.934, 0.242, 12.225], [8.081, 5.749, 8.988], [10.214, 9.162, 10.882], [1.689, 3.48, 14.366], [5.876, 3.805, 6.26], [1.862, 0.563, 13.833], [9.709, 7.683, 11.135], [6.127, 6.231, 10.668], [1.004, 2.852, 10.618], [10.291, 7.312, 7.983], [7.688, 7.738, 7.458], [4.943, 3.433, 7.571], [8.23, 9.1, 13.952], [8.811, 6.591, 7.791], [9.366, 3.856, 6.517], [3.839, 0.305, 6.216], [3.634, 7.918, 10.745], [5.399, 0.698, 6.612], [1.783, 6.19, 15.142], [1.587, 1.417, 11.133], [4.952, 3.332, 18.202], [4.337, 7.969, 17.54], [2.618, 3.259, 15.741], [2.675, 3.758, 13.019], [5.242, 8.067, 8.67], [9.962, 5.331, 12.845], [3.047, 1.615, 15.951], [3.756, 8.474, 9.242], [8.5, 3.417, 5.128], [6.584, 8.789, 8.048], [7.508, 4.135, 10.862], [0.791, 9.607, 12.03], [1.533, 9.385, 7.067], [3.312, 3.668, 7.361], [7.314, 9.8, 9.096], [3.886, 2.791, 12.889], [0.505, 9.265, 9.46], [5.182, 1.82, 7.803], [9.093, 8.737, 15.326], [1.646, 3.876, 11.71], [3.814, 8.535, 12.215], [1.046, 8.33, 8.246], [9.444, 10.257, 15.81], [8.456, 9.724, 24.338], [4.958, 0.659, 25.865], [7.02, 3.944, 20.032], [1.404, 0.262, 20.504], [3.242, 9.445, 20.087], [6.779, 2.528, 18.539], [8.465, 9.476, 22.18], [6.7, 9.431, 20.175], [10.249, 2.84, 21.734], [10.204, 5.592, 24.056], [1.452, 4.472, 24.342], [3.206, 0.336, 24.053], [3.204, 5.583, 24.047], [3.961, 4.052, 15.579], [10.206, 0.341, 24.045], [8.518, 1.732, 21.954], [1.445, 5.52, 20.535], [6.706, 7.059, 25.438], [1.454, 0.658, 25.866], [3.202, 1.518, 20.152], [4.944, 0.273, 20.528], [1.452, 3.1, 25.816], [5.043, 0.749, 18.402], [10.269, 6.679, 20.204], [4.951, 3.101, 25.82], [8.618, 5.416, 20.402], [3.204, 3.057, 23.86], [6.657, 1.468, 20.37], [6.646, 2.941, 21.817], [8.453, 5.911, 25.872], [1.517, 6.916, 22.032], [1.466, 4.255, 22.215], [4.877, 1.686, 21.978], [10.261, 4.182, 20.188], [10.205, 8.314, 23.859], [6.705, 8.312, 23.855], [6.634, 8.17, 21.77], [10.206, 7.062, 25.444], [4.955, 5.91, 25.861], [4.975, 4.177, 22.183], [10.206, 3.065, 23.858], [8.441, 4.256, 22.201], [3.206, 7.056, 25.435], [3.205, 8.309, 23.851], [10.207, 1.808, 25.44], [6.707, 0.34, 24.048], [6.706, 1.806, 25.443], [3.24, 2.986, 21.732], [7.87, 3.681, 17.352], [8.456, 0.658, 25.866], [1.455, 9.723, 24.337], [3.206, 1.806, 25.444], [10.199, 8.085, 21.695], [4.912, 9.466, 22.18], [8.455, 8.353, 25.811], [3.226, 8.007, 21.578], [4.954, 8.351, 25.809], [8.457, 3.1, 25.813], [4.955, 4.468, 24.341], [6.706, 5.587, 24.05], [8.456, 4.475, 24.343], [1.474, 9.438, 22.105], [1.758, 0.213, 18.393], [8.255, 6.966, 21.673], [1.458, 8.352, 25.81], [4.957, 9.722, 24.337], [5.993, 6.218, 16.767], [8.52, 0.328, 20.504], [1.457, 5.91, 25.867], [1.486, 1.728, 21.944], [6.7, 3.061, 23.862], [4.271, 6.838, 14.993], [8.863, 0.929, 14.099], [2.931, 4.12, 20.039], [7.764, 4.952, 14.73], [8.508, 2.536, 12.73], [2.712, 6.957, 19.766], [6.894, 9.448, 17.712], [7.793, 6.705, 12.288], [9.702, 2.353, 15.112], [6.128, 9.78, 13.81], [2.503, 8.796, 17.961], [10.26, 1.48, 20.101], [10.24, 1.63, 17.431], [3.413, 2.12, 18.229], [6.651, 10.266, 11.84], [1.161, 6.324, 11.416], [4.848, 5.652, 19.2], [3.09, 5.354, 13.059], [5.785, 3.232, 14.288], [9.593, 4.313, 14.383], [8.13, 0.905, 18.46], [5.053, 7.049, 21.291], [2.605, 9.549, 16.052], [5.962, 8.685, 15.594], [10.027, 5.557, 16.135], [7.022, 1.04, 14.616], [8.373, 7.815, 16.439], [7.926, 5.701, 16.85], [1.89, 3.284, 17.211], [10.184, 9.485, 20.228], [7.776, 6.198, 18.786]]}, "structure_after_r2SCAN": {"cell_angstrom": [10.5, 10.5, 31.0], "elements": "O O Si O Si Si Si O O O O Si O O O O O O O Si O Si O Si O Si Si O O Si O Si O O O O O Si O O Si O Si Si O O Si O O O O Si Si O O O Si O Si O O O O O O O O Si O Si Si O Hf O O Hf O Hf O O Hf O Hf O O O O O Hf Hf O O Hf O O O O Hf O O Hf O O O O O O O Hf Hf O O O O Hf O Hf O Hf Hf O O Hf Hf Hf O O Hf O O Hf O Hf O O O O Hf O Hf O O O O Zr O O O O Sr Sr O Zr Zr O Sr Zr O Sr Sr O Sr Zr O O O O O O O Zr O O O", "tags": "011100011011011010010101011011011011110001000101111110110001100010011101221111111222212112211211212112111122122121222221122211212222211122112121111111111111111111111111111111", "positions_angstrom": [[1.367, 3.552, 9.159], [2.562, 8.121, 13.115], [6.692, 5.163, 9.74], [5.179, 8.526, 12.888], [2.68, 0.043, 7.364], [1.785, 3.06, 7.662], [7.221, 2.867, 6.048], [3.3, 10.304, 11.852], [9.095, 10.474, 10.849], [1.906, 1.447, 7.596], [4.424, 0.476, 14.168], [5.03, 7.896, 16.171], [5.672, 4.278, 8.751], [10.502, 8.551, 15.063], [1.41, 8.017, 17.312], [3.459, 10.0, 8.71], [9.852, 3.144, 10.578], [0.466, 3.497, 6.737], [2.461, 7.602, 8.689], [3.051, 0.657, 14.95], [6.526, 1.433, 5.646], [0.62, 7.424, 16.059], [8.234, 2.994, 7.4], [7.539, 0.205, 10.435], [9.153, 5.465, 6.67], [2.809, 6.866, 14.132], [8.308, 2.86, 10.995], [6.089, 9.77, 6.88], [7.55, 1.781, 10.056], [1.856, 0.42, 12.228], [8.081, 5.749, 8.988], [10.18, 9.307, 10.873], [1.695, 3.809, 14.24], [5.876, 3.805, 6.26], [1.854, 0.828, 13.815], [9.649, 7.84, 11.16], [6.082, 6.286, 10.648], [0.945, 3.033, 10.639], [10.291, 7.312, 7.983], [7.688, 7.738, 7.458], [4.943, 3.433, 7.571], [8.306, 9.773, 14.039], [8.811, 6.591, 7.791], [9.366, 3.856, 6.517], [3.839, 0.305, 6.216], [3.625, 8.054, 10.778], [5.399, 0.698, 6.612], [1.436, 6.475, 14.936], [1.482, 1.617, 11.192], [4.945, 3.717, 18.065], [4.492, 8.49, 17.617], [2.661, 3.698, 15.591], [2.694, 4.095, 12.906], [5.242, 8.067, 8.67], [10.07, 5.588, 12.815], [3.19, 2.09, 15.766], [3.756, 8.474, 9.242], [8.5, 3.417, 5.128], [6.584, 8.789, 8.048], [7.431, 4.202, 10.889], [0.736, 9.779, 12.023], [1.533, 9.385, 7.067], [3.312, 3.668, 7.361], [7.314, 9.8, 9.096], [3.955, 3.191, 12.788], [0.505, 9.265, 9.46], [5.182, 1.82, 7.803], [9.158, 9.391, 15.41], [1.66, 4.133, 11.613], [3.769, 8.789, 12.21], [1.046, 8.33, 8.246], [9.536, 10.894, 15.914], [8.37, 10.495, 24.228], [4.872, 1.431, 25.755], [6.94, 4.702, 19.942], [1.315, 1.004, 20.435], [3.134, 10.159, 20.084], [6.852, 3.336, 18.45], [8.385, 10.238, 22.078], [6.637, 10.165, 20.098], [10.143, 3.599, 21.618], [10.118, 6.363, 23.947], [1.366, 5.244, 24.232], [3.12, 1.107, 23.944], [3.118, 6.355, 23.937], [3.936, 4.596, 15.362], [10.12, 1.112, 23.936], [8.396, 2.484, 21.806], [1.361, 6.277, 20.438], [6.62, 7.831, 25.329], [1.368, 1.429, 25.757], [3.128, 2.264, 20.074], [4.855, 0.973, 20.466], [1.365, 3.871, 25.706], [4.669, 0.937, 18.325], [10.187, 7.45, 20.099], [4.865, 3.873, 25.71], [8.541, 6.192, 20.31], [3.118, 3.829, 23.75], [6.511, 2.207, 20.214], [6.533, 3.671, 21.708], [8.367, 6.683, 25.763], [1.436, 7.659, 21.942], [1.359, 5.014, 22.108], [4.79, 2.431, 21.902], [10.18, 4.941, 20.072], [10.118, 9.086, 23.75], [6.619, 9.084, 23.746], [6.563, 8.897, 21.678], [10.12, 7.833, 25.334], [4.869, 6.682, 25.752], [4.893, 4.937, 22.059], [10.12, 3.836, 23.749], [8.366, 5.013, 22.084], [3.12, 7.828, 25.325], [3.119, 9.08, 23.741], [10.121, 2.579, 25.33], [6.621, 1.112, 23.938], [6.62, 2.577, 25.334], [3.149, 3.741, 21.615], [8.021, 4.427, 17.348], [8.37, 1.43, 25.756], [1.369, 10.494, 24.228], [3.12, 2.578, 25.334], [10.116, 8.847, 21.596], [4.843, 10.199, 22.095], [8.369, 9.125, 25.702], [3.162, 8.719, 21.536], [4.868, 9.123, 25.699], [8.371, 3.871, 25.704], [4.869, 5.24, 24.231], [6.62, 6.359, 23.94], [8.37, 5.246, 24.234], [1.361, 10.193, 22.029], [1.747, 0.887, 18.316], [8.192, 7.723, 21.594], [1.371, 9.123, 25.7], [4.87, 10.494, 24.228], [5.907, 6.607, 16.584], [8.41, 1.052, 20.392], [1.371, 6.682, 25.758], [1.387, 2.484, 21.839], [6.614, 3.833, 23.753], [3.848, 7.361, 15.218], [8.724, 1.514, 14.289], [2.866, 4.94, 19.992], [8.025, 5.647, 14.706], [8.352, 2.404, 12.54], [2.683, 7.725, 19.694], [6.704, 10.091, 17.605], [7.845, 6.716, 12.248], [9.596, 3.1, 15.093], [6.138, 10.148, 13.72], [2.684, 9.419, 18.029], [10.166, 2.221, 19.995], [10.203, 2.308, 17.422], [3.349, 2.434, 18.057], [6.628, 10.449, 11.735], [1.182, 6.562, 11.282], [4.788, 6.262, 19.147], [3.027, 5.716, 13.004], [5.803, 3.726, 14.172], [9.937, 5.036, 14.585], [8.0, 1.6, 18.337], [4.981, 7.782, 21.222], [2.779, 10.077, 16.1], [5.898, 9.052, 15.476], [10.028, 6.27, 16.417], [6.863, 1.498, 14.781], [8.347, 8.506, 16.477], [7.903, 6.407, 16.792], [1.889, 3.726, 17.025], [10.096, 10.235, 20.128], [7.602, 6.951, 18.728]]}, "run_times": ["melt and quench of 2 cells with the learned potential PET-MAD, 64 runs (174 atoms): 2,868 to 5,263 s each on 4 vCPUs (AMD EPYC, Intel Xeon).", "r²SCAN relaxation, 127 runs (174 atoms): 126 to 1,047 s each on 16 vCPUs (AMD EPYC, Intel Xeon).", "HSE06 single point, 4 runs (174 atoms): 421 to 773 s each on 16 vCPUs (AMD EPYC)."]}